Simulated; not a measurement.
{"material": "amorphous Zr₃₇Al₃₄Ta₂₉ oxide", "nominal_atomic_percent": {"Al": 11.43, "O": 66.39, "Ta": 9.75, "Zr": 12.44}, "how_its_cells_were_made": "The learned potential PET-MAD-S 1.6 cooled 6 melts of about 102 atoms (starting temperature 4100 to 4500 K) at 89 to 99 K/ps, with its pressure corrected to DFT's, to 45% of their starting temperature, and then to 300 K in a few ps. VASP, in r²SCAN+rVV10 without spin, then relaxed each glass's atoms and volume at 0 K. Springs kept the hot anions from pairing. So fast a quench leaves more disorder than a real glass has, and the composition may really crystallise or unmix.", "cell": "Number 1 of 6. One cell's values scatter about the glass's.", "atoms_in_the_cell": {"Al": 12, "O": 69, "Ta": 10, "Zr": 13}, "structure": {"method": "A learned potential's quench, last relaxed in r²SCAN+rVV10 by our DFT code.", "cubic_cell_side_angstrom": 10.718, "positions_angstrom": {"Al": [[9.88, 2.32, 6.68], [3.61, 9.18, 1.11], [4.45, 3.14, 9.6], [7.9, 9.82, 0.04], [7.58, 1.03, 7.29], [6.54, 3.19, 5.86], [8.83, 7.9, 2.66], [5.46, 0.1, 9.97], [6.6, 8.42, 5.3], [1.2, 8.46, 3.06], [9.97, 5.85, 5.17], [0.37, 5.62, 2.1]], "O": [[2.66, 3.8, 3.16], [4.15, 5.74, 1.29], [7.79, 8.93, 4.0], [8.17, 2.9, 6.86], [5.06, 7.09, 7.86], [9.87, 1.25, 2.57], [2.32, 7.01, 8.45], [10.35, 9.08, 2.5], [10.68, 3.9, 1.75], [6.38, 4.73, 6.85], [0.11, 3.71, 7.32], [7.15, 0.77, 10.71], [1.38, 6.74, 3.04], [6.58, 10.64, 8.25], [5.53, 3.12, 0.51], [9.61, 2.52, 10.41], [10.6, 9.2, 6.89], [6.24, 9.18, 10.3], [9.74, 7.51, 4.47], [2.57, 9.76, 7.01], [3.02, 1.46, 6.42], [8.04, 3.62, 1.65], [10.32, 10.52, 4.76], [7.24, 2.87, 4.23], [9.69, 5.19, 9.47], [8.09, 0.13, 5.76], [5.89, 6.98, 4.77], [1.32, 5.53, 0.54], [6.05, 1.68, 6.6], [2.03, 9.49, 1.82], [4.39, 9.67, 8.77], [8.49, 5.13, 4.55], [7.01, 0.56, 2.71], [8.24, 8.46, 1.06], [3.31, 8.03, 10.54], [4.44, 0.53, 4.68], [1.53, 2.02, 9.18], [4.66, 5.02, 9.37], [7.27, 6.45, 2.52], [1.81, 9.11, 4.56], [7.48, 6.58, 9.09], [0.27, 4.84, 3.96], [1.3, 1.82, 1.32], [4.69, 8.79, 2.49], [4.44, 10.71, 0.8], [1.7, 4.6, 8.93], [7.86, 8.32, 6.62], [9.68, 10.49, 0.03], [9.36, 5.87, 6.89], [4.34, 2.09, 2.74], [5.51, 9.31, 6.33], [1.39, 9.89, 9.57], [2.05, 3.52, 5.44], [5.56, 4.59, 3.0], [0.88, 6.24, 5.94], [3.73, 3.49, 7.85], [7.23, 3.45, 9.33], [0.66, 1.31, 6.78], [3.26, 5.62, 6.27], [9.9, 2.45, 4.86], [9.22, 0.93, 8.0], [4.7, 1.47, 9.13], [3.1, 3.59, 0.14], [4.81, 3.45, 5.25], [9.67, 6.54, 1.63], [10.6, 7.61, 9.2], [3.59, 6.24, 3.87], [1.79, 1.17, 4.09], [8.48, 8.99, 9.21]], "Ta": [[4.25, 3.81, 1.73], [2.68, 8.85, 8.72], [4.66, 5.33, 7.41], [7.47, 4.63, 3.12], [9.27, 9.08, 5.51], [1.44, 10.63, 5.56], [3.52, 2.35, 4.6], [1.88, 2.84, 7.58], [2.16, 5.43, 4.66], [7.83, 2.56, 0.08]], "Zr": [[4.68, 0.26, 7.03], [9.07, 7.08, 10.35], [5.21, 6.84, 2.96], [2.99, 5.93, 10.29], [6.48, 8.5, 8.36], [0.53, 2.75, 3.32], [0.44, 5.96, 8.03], [8.13, 4.89, 8.13], [5.16, 0.19, 2.78], [10.18, 10.03, 8.77], [0.36, 0.04, 1.41], [0.83, 3.39, 10.68], [8.47, 1.16, 4.02]]}}, "density": {"method": "The volume that VASP's r²SCAN+rVV10 gave after the learned potential's quench.", "known_error": "It was 4% from the measured density (root mean square) in 45 oxide glasses and dense films.", "g_per_cm3": 5.97}, "thermal_conductivity": {"method": "Calculated by the harmonic theory of Allen and Feldman, in r²SCAN+rVV10 without spin, by our plane-wave PAW DFT code. That relaxed the cell's atoms again at its volume, to 0.003 eV/Å, and found its force constants by perturbation theory, at 500 eV and Γ. They were interpolated to 4×4×4 wavevectors, with the long-ranged forces of the Born charges. A mode's diffusivity sums its couplings to the others by the heat flux, and we gave that sum's delta function a Gaussian's standard deviation of 1.2 meV, which is four spacings of the lower half of the modes. The modes have Bose–Einstein statistics, and the structure is frozen at every temperature. Anharmonicity, the long free paths of sound waves, any electrons' heat and a film's interfaces are left out.", "known_error": "It usually reads low, and it failed its check on films. For about 55 bulk oxide glasses at room temperature, it gave a median 0.8 of the measured value, and 0.65 to 1.1 for eight in ten. About a quarter of those were measured as diffusivities, which we multiplied by our own heat capacities. For 19 oxide and nitride films the median was 0.8 too, but that range was 0.5 to 1.6, and it predicted the changes between one laboratory's films no better than assuming none. In–Zn and In–Ga–Zn oxides read 0.45 to 0.75, and no oxide of Hf or Zr could be checked. Other temperatures are nearly unchecked, and the cold values can be much lower still, as Si₃N₄'s was at 100 K.", "at_300_k_w_per_m_k": 0.909, "along_x_y_and_z_at_300_k_w_per_m_k": [0.931, 0.905, 0.892], "by_temperature_w_per_m_k": {"100 K": 0.399, "150 K": 0.584, "200 K": 0.726, "250 K": 0.832, "300 K": 0.909, "400 K": 1.01, "500 K": 1.07, "600 K": 1.1}}, "dielectric_response": {"method": "Perturbation theory in r²SCAN+rVV10 by our DFT code, on a shifted 2×2×2 mesh, with the ions' part from the harmonic modes at Γ. One soft mode can dominate that part in a cell.", "known_error": "These weren't themselves checked against measurements. In 356 oxide cells both constants were a median 2% above those of a method in VASP, whose static constant erred by about 25% against measured oxides. That one was 1.6 to 1.8 times too high for five of nine films with much La or Zr, and only 0.4 to 0.6 of the four highest measured constants, those of Nb₂O₅, SrTa₂O₆, LaLuO₃ and a bismuth borate.", "electronic_dielectric_constant": 4.16, "static_dielectric_constant": 17.8, "mean_born_charges_e": {"Al": 3.11, "O": -2.31, "Ta": 5.72, "Zr": 5.01}}, "run_times": ["r²SCAN+rVV10 relaxation, perturbation theory with a field and Allen–Feldman sums in our DFT code (104 atoms): 469 s on 16 vCPUs (AMD EPYC)."]}